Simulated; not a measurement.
{"material": "amorphous Ge₃₁As₁₉Se₅₀", "family": "infrared chalcogenide glasses", "design": {"base": "Se", "second": "As", "second_percent": 19, "third": "Ge", "third_percent": 31, "fourth": null, "fourth_percent": 0}, "nominal_atomic_percent": {"As": 19.0, "Ge": 31.0, "Se": 50.0}, "method": "One cell of this glass, which learned potentials quenched from the melt and DFT then relaxed. One cell's values scatter about the glass's. The melts were cooled under a load, which was chosen to bring six trial glasses near their measured densities. So fast a quench leaves more disorder than a real glass has, and the composition may really crystallise or unmix. VASP then calculated the cells in r²SCAN+rVV10 at one k-point, without spin. A cell counts as relaxed if no force is over 0.15 eV/Å. A learned potential proposes how the ions follow a strain or a field, and directions in which it slides are pinned. That can leave one cell's modulus a fifth too high. The moduli are Voigt's averages, an upper bound. Neighbours are counted within 0.4 Å of the sum of their covalent radii but not across four-membered rings, and their means are over the atoms. The mean bond length averages each kind of bond's median. The formation energy is from the elements' crystals and molecules, whose runs had their own cutoff and k-meshes, with no correction. The electrons' responses are plain r²SCAN's. The spectrum is of independent electrons on a finer mesh, with the empty bands raised by HSE06's shift. Tauc's line is fitted where α is 100,000 to 400,000 per cm. The index is at 1550 nm, from that spectrum alone. The index leaves out the defects' absorption, below the Tauc gap or under 0.25 eV in r²SCAN. A nearly gapless cell's index can be a fifth from the others'.", "check_against_measurements": {"summary": "Against measurements on chalcogenide films and glasses, this method's mean error, and its root-mean-square error in a change, were: density 3% low and 4% (32 cases, and 1 with no value); Young's modulus 14% low and 20% (32 cases); index 7% high and 11% (18 cases); dielectric constant κ 4% high and 24% (8 cases, and 2 with no value); Tauc gap 22% low and 29% (27 cases). Over amorphous materials of all sorts, they were 1% high and 2% for 50 bond lengths, and 1% high and 13% for 53 coordination numbers. Between like materials the Tauc gap did no better than predicting no change. There were too few cases to judge dielectric constant κ. No formation energy or thermal conductivity was compared.", "properties": {"density": {"bar": "met", "least_change_taken_as_resolved": "10%"}, "Young's modulus": {"bar": "missed, with an error in a change of 20%, against a bar of 13% and 44% for predicting no change", "least_change_taken_as_resolved": "22%"}, "refractive index": {"bar": "missed, with an error in a change of 11%, against a bar of 3.5% and 22% for predicting no change", "least_change_taken_as_resolved": "13%"}, "mean bond length": {"bar": "missed, with an error in a change of 2.7% among films, against a bar of 2% and 22% for predicting no change", "least_change_taken_as_resolved": "4%"}, "mean coordination number": {"bar": "missed, with an error in a change of 13% (15% among films), against a bar of 10% and 69% for predicting no change", "least_change_taken_as_resolved": "17%"}}, "failed": {"Tauc gap, between like materials": "an error in a change of 29%, against a bar of 9% and 24% for predicting no change"}}, "atoms_in_the_cell": {"As": 18, "Ge": 30, "Se": 48}, "density_g_per_cm3": 4.628, "youngs_modulus_gpa": 25.157, "mean_coordination": 2.771, "mean_bond_length_angstrom": 2.432, "formation_energy_ev_per_atom": -0.097, "static_dielectric_constant": 14.676, "refractive_index": 3.251, "tauc_gap_ev": 0.89, "bulk_modulus_gpa": 21.035, "shear_modulus_gpa": 9.671, "electronic_dielectric_constant": 9.674, "hse06_gap_between_levels_at_gamma_ev": 0.786, "failures": [], "structure_from_the_learned_potential": {"cubic_cell_side_angstrom": 13.744, "positions_angstrom": {"As": [[8.262, 2.505, 7.343], [0.724, 12.794, 3.431], [4.045, 5.934, 6.227], [4.985, 7.774, 9.609], [4.491, 12.3, 12.311], [9.789, 2.333, 4.558], [6.124, 8.692, 11.669], [9.383, 4.317, 8.589], [11.805, 3.486, 5.421], [2.188, 12.437, 1.302], [5.732, 0.736, 11.867], [2.911, 2.138, 7.793], [13.279, 10.736, 3.956], [6.226, 2.675, 8.699], [11.772, 2.378, 11.42], [10.167, 8.784, 12.462], [4.929, 0.631, 8.094], [9.885, 11.76, 10.33]], "Ge": [[8.247, 11.332, 6.611], [1.198, 8.784, 7.908], [12.662, 6.793, 3.447], [0.423, 4.793, 11.691], [1.811, 12.961, 5.811], [5.318, 9.297, 1.254], [10.218, 0.99, 8.222], [9.427, 0.51, 13.256], [2.683, 0.007, 11.489], [12.233, 2.687, 0.993], [2.393, 6.556, 8.094], [10.527, 5.281, 6.638], [8.036, 7.777, 7.457], [3.603, 3.83, 3.515], [5.502, 0.447, 5.719], [2.897, 11.061, 9.307], [7.14, 6.855, 12.911], [10.929, 11.554, 3.809], [13.389, 9.59, 1.775], [7.138, 3.25, 13.691], [4.685, 3.669, 7.006], [13.384, 10.902, 10.759], [9.896, 2.616, 2.16], [5.698, 6.86, 3.646], [12.478, 6.594, 7.42], [5.691, 10.907, 3.988], [11.738, 8.445, 9.009], [11.068, 9.099, 1.075], [11.056, 0.218, 4.523], [1.127, 2.669, 0.8]], "Se": [[5.064, 11.438, 10.15], [0.449, 5.097, 8.153], [10.121, 10.256, 5.666], [12.957, 0.919, 3.234], [11.826, 13.693, 6.733], [7.167, 7.76, 1.469], [4.699, 5.259, 2.05], [8.523, 12.26, 12.322], [11.827, 0.578, 13.389], [5.558, 2.811, 4.829], [4.006, 12.912, 4.384], [9.433, 6.497, 12.517], [6.599, 9.607, 6.893], [3.525, 5.941, 10.152], [1.466, 12.98, 9.525], [3.083, 10.19, 7.155], [9.354, 8.627, 9.229], [4.053, 8.835, 3.219], [2.065, 4.495, 13.518], [2.61, 1.931, 2.517], [0.678, 7.476, 2.034], [12.434, 10.651, 8.474], [8.72, 2.458, 12.075], [12.306, 8.249, 11.417], [12.891, 4.433, 3.464], [8.822, 0.513, 1.782], [8.326, 12.624, 8.647], [1.734, 1.651, 5.804], [11.377, 13.644, 10.133], [0.359, 2.348, 10.918], [2.202, 5.017, 4.985], [5.981, 11.505, 1.556], [4.144, 8.709, 13.029], [11.984, 4.417, 13.019], [5.962, 4.868, 12.429], [3.805, 2.008, 11.024], [13.258, 7.882, 5.578], [1.121, 10.606, 0.21], [1.211, 0.327, 13.416], [6.572, 6.272, 8.57], [5.639, 1.462, 0.404], [8.973, 6.754, 5.541], [8.2, 4.271, 1.792], [1.68, 9.35, 10.448], [7.611, 13.118, 5.084], [9.878, 11.054, 1.738], [10.537, 7.254, 2.481], [11.488, 3.15, 8.808]]}}, "structure_relaxed_by_dft": {"cubic_cell_side_angstrom": 13.796, "positions_angstrom": {"As": [[8.348, 2.693, 7.312], [0.7, 12.816, 3.309], [4.112, 5.892, 6.124], [4.879, 7.704, 9.602], [4.757, 12.25, 12.182], [9.73, 2.396, 4.523], [6.036, 8.637, 11.668], [9.393, 4.41, 8.797], [11.647, 3.514, 5.656], [2.02, 11.91, 1.02], [5.917, 0.673, 11.731], [2.966, 2.166, 7.727], [13.204, 10.834, 3.944], [6.275, 2.655, 8.645], [12.028, 2.543, 11.396], [10.024, 8.748, 12.649], [4.932, 0.628, 8.004], [10.056, 11.817, 10.392]], "Ge": [[8.256, 11.499, 6.714], [1.145, 8.742, 8.044], [12.565, 6.768, 3.663], [0.475, 5.139, 11.686], [1.786, 12.978, 5.688], [5.309, 9.278, 1.247], [10.053, 1.113, 8.543], [9.726, 0.572, 13.348], [2.829, 13.643, 11.559], [12.451, 2.778, 1.013], [2.443, 6.522, 8.048], [10.507, 5.395, 6.848], [8.051, 7.889, 7.543], [3.612, 3.798, 3.417], [5.489, 0.45, 5.63], [2.955, 10.947, 9.294], [7.047, 6.78, 12.895], [10.867, 11.68, 3.891], [13.19, 9.499, 1.867], [7.282, 3.197, 13.672], [4.803, 3.63, 6.898], [13.44, 11.386, 10.659], [10.059, 2.71, 2.109], [5.663, 6.92, 3.951], [12.529, 6.641, 7.594], [5.676, 10.925, 4.0], [11.745, 8.489, 9.222], [10.868, 8.965, 1.264], [11.064, 0.306, 4.639], [1.315, 2.949, 0.321]], "Se": [[5.17, 11.402, 9.965], [0.493, 5.073, 8.081], [10.16, 10.427, 5.834], [13.058, 0.928, 3.379], [11.645, 0.084, 6.914], [7.181, 7.791, 1.319], [4.781, 5.403, 2.213], [8.793, 12.381, 12.397], [12.082, 0.637, 13.556], [5.654, 2.758, 4.724], [3.99, 12.951, 4.293], [9.358, 6.439, 12.506], [6.61, 9.712, 6.958], [3.599, 5.717, 10.04], [1.591, 12.964, 9.547], [2.895, 10.249, 7.073], [9.369, 8.874, 9.258], [4.039, 8.886, 3.253], [2.041, 5.12, 13.609], [2.69, 2.068, 2.2], [0.541, 7.469, 2.256], [12.651, 10.579, 8.43], [8.979, 2.517, 12.116], [12.213, 8.384, 11.643], [12.928, 4.444, 3.829], [8.986, 0.552, 1.782], [8.331, 12.82, 8.744], [1.71, 1.615, 5.78], [11.769, 13.412, 10.344], [0.601, 2.629, 10.971], [2.247, 4.893, 5.016], [5.962, 11.502, 1.572], [4.074, 8.772, 13.068], [12.029, 4.479, 12.912], [5.914, 4.743, 12.502], [3.865, 1.884, 11.014], [13.108, 7.979, 5.685], [0.374, 10.541, 0.005], [1.414, 13.787, 13.459], [6.636, 6.318, 8.621], [5.897, 1.277, 0.233], [9.012, 6.849, 5.653], [8.138, 4.187, 1.814], [1.894, 9.19, 10.452], [7.592, 13.155, 5.055], [9.664, 10.913, 1.974], [10.49, 6.952, 2.491], [11.617, 3.456, 9.085]]}}, "run_times": ["melt and quench on a learned NEP in LAMMPS, and an anneal on PET-MAD-S 1.6, 6 runs (96 to 104 atoms): 944 to 1,083 s each on 4 vCPUs (AMD EPYC).", "r²SCAN+rVV10 relaxation in VASP, 6 runs (96 to 104 atoms): 519 to 1,645 s each on 16 vCPUs (AMD EPYC, Intel Xeon).", "r²SCAN response to a field in VASP, 4 runs (96 to 104 atoms): 1,983 to 3,139 s each on 16 vCPUs (AMD EPYC).", "r²SCAN+rVV10 force constants in VASP, 4 runs (96 to 104 atoms): 360 to 1,932 s each on 16 vCPUs (AMD EPYC, Intel Xeon).", "r²SCAN+rVV10 elastic constants in VASP, 6 runs (96 to 104 atoms): 647 to 1,002 s each on 16 vCPUs (AMD EPYC, Intel Xeon).", "HSE06 levels in VASP, 4 runs (96 to 104 atoms): 138 to 242 s each on 16 vCPUs (AMD EPYC, Intel Xeon).", "r²SCAN optical spectrum in VASP, 4 runs (96 to 104 atoms): 487 to 743 s each on 16 vCPUs (AMD EPYC, Intel Xeon)."]}